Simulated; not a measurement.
{"formula": "Cr2ZrO7", "space_group": "Pnnm", "property": "orbital make-up of the electronic states", "method": {"name": "r²SCAN+U (U = 1 eV on Cr), with Löwdin's projections of the states", "program": "our DFT code", "known_error": "In our tests on eleven compounds of Cr to Ni, VASP's U, which acts on other orbitals than our DFT code's, gave the d states 1 to 9 points more of the valence edge, in one made the lowest empty state another band's, and moved the d states' centre up by up to 0.4 eV and the anion's p down by up to 0.6 in the five where those were compared, while another choice of orbitals often changes a share by 10 to 60% of itself."}, "notes": ["Our DFT code projects the states on free atoms' orbitals, made orthogonal by Löwdin's method, and our own script averages over energy, so counts and shares are approximate.", "A shell's centre is the mean energy of the middle 80% of its filled states, over all its element's atoms, and its marks are the means around their 10% and 90% points. Its count includes its share of the bonds, so a formally empty shell has one too.", "What a shell has below the lowest energy that is counted, as in the 2s bands of N, O and F, is left out, so its count can be short.", "Energies are from the Fermi level, and states are counted down to −12 eV. A shell may have gaps between its marks, so its centre is a mean and needn't be a level. Weight in a distant band can pull a mark far out, and the centre too.", "The U lowers the filled states of the shell that it acts on and raises the empty ones, so these figures depend on its size.", "Densities of states are of both spins, and are converged to about 5%, except beside narrow peaks and in dips. Those at the Fermi level are averaged over about 0.1 eV, so beside a steep edge they take in its tail.", "The rest of the states lies in shells that aren't named, such as most elements' outer s, or in no orbital, as between the atoms. Most metals' empty p shells aren't projected on, so their neighbours' counts and shares take in part of that weight.", "The remaining notes are on the crystal's structure and ground state.", "r²SCAN+U can choose the wrong magnetic order, or give one to a crystal that really has none."], "caution": "The crystal's structure or ground state is in some doubt; see the notes after the results.", "values": {"filled_shells": {"Cr 3d": {"electrons_per_atom": 3.9, "centre_eV": -5.1, "lower_mark_eV": -6.6, "upper_mark_eV": -1.3}, "Zr 4d": {"electrons_per_atom": 1.7, "centre_eV": -4.98, "lower_mark_eV": -6.5, "upper_mark_eV": -2.3}, "O 2p": {"electrons_per_atom": 4.8, "centre_eV": -4.2, "lower_mark_eV": -6.3, "upper_mark_eV": -2.4}}, "states_at_the_fermi_level_per_eV_per_atom": 0.11, "mean_states_per_eV_per_atom_in_ranges_from_the_fermi_level": {"−1.5 to 0 eV": 0.13, "−0.3 to 0 eV": 0.28, "0 to 0.3 eV": 0.083, "0 to 1.5 eV": 0.27}, "shares_at_the_fermi_level_percent": {"O 2p": 47, "Cr 3d": 47, "Zr 4d": 3, "the rest": 4}, "states_at_the_fermi_level_per_eV_per_atom_of_its_element": {"Cr 3d": 0.26, "Zr 4d": 0.03, "O 2p": 0.075}}, "structure": {"cell": {"a": 7.205, "b": 8.91, "c": 5.695}, "sites": [["Cr", "4g", 0.1949, 0.3885, 0], ["Zr", "2a", 0, 0, 0], ["O", "2c", 0, 0.5, 0], ["O", "4g", 0.1279, 0.209, 0], ["O", "8h", 0.1823, 0.9272, 0.2584]], "relaxed_in": "r²SCAN+U (U = 1 eV on Cr)", "starting_structure": "a calculated one from the Open Quantum Materials Database"}, "ground_state": {"method": "r²SCAN+U", "program": "our DFT code", "energy_above_hull_meV_per_atom": 119, "magnetic_order": "ferromagnetic"}, "notes_on_the_results": {"notes": ["Within 1.5 eV of the Fermi level the density of states, per eV and atom and averaged over about 0.1 eV, is highest (0.60) at +1.40 eV. Unaveraged, it is under 0.002, as in a gap or a very light band, from about −1.96 to −0.96 eV.", "The remaining notes are on the crystal's structure and ground state.", "The gap depends on the magnetic order: on the k-points of the final runs in r²SCAN+U, an order with opposed spins at +5.0 meV per Cr has a gap of about 0.4 eV, where the given order has none.", "The electrons with a U may settle in several states, and this is the lowest that a search found in this cell.", "The crystal comes out as a metal with its U, which suits insulators: a U favours moments, and an order of charges or orbitals that would open a gap can be missed."]}, "run_times": {"this_property": ["Our DFT code, r²SCAN+U single point with density of states (20 atoms, 120 k-points, 864-point k-mesh for the density of states, spin-polarised): 2.0 min on 16 vCPUs (AMD EPYC)."]}}